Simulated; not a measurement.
{"formula": "Bi3AsS6", "space_group": "Cmc2_1", "property": "large polarons", "method": {"name": "r²SCAN+rVV10, by Fröhlich's model and Feynman's solution of it, from the band masses, the Born charges and the vibrations at Γ, with the response to a field in r²SCAN", "program": "dft", "known_error": "In our tests on six simple semiconductors and halides, the electrons' coupling lay within 20% of the value that follows from measurements in five (listed by Devreese, arXiv:cond-mat/0004497) and was half of it in CuCl (whose measured phonon we took from memory), and holes, edges of d or f bands and compounds of Pb, Bi or Po weren't tested."}, "notes": ["Spin–orbit coupling is left out. Where an edge is made of the levels of Bi or As, other than s levels, it can change that carrier's mass severalfold, and the other values change with the mass.", "Masses are in electron masses, at the polar phonons' energy from each band edge, and α is the Fröhlich coupling. The model leaves out short-range forces, which can trap a carrier whatever its α.", "Here k is in the reciprocal vectors of the cell that is given.", "The remaining notes are on the crystal's structure and ground state.", "Without spin–orbit coupling, the gap in r²SCAN+rVV10 of a compound of Pb, Bi or Po can be far wider than the real one, as it is in PbTe and Bi₂Te₃.", "With spin–orbit coupling a gap in r²SCAN+rVV10 is usually too narrow, so it needn't be nearer the real one than the gap without."], "caution": "Some of these results are doubtful; see the notes after them.", "structure": {"cell": {"a": 10.864, "b": 13.618, "c": 6.904}, "sites": [["Bi", "4a", 0, 0.1069, 0], ["Bi", "8b", 0.192, 0.3888, 0.025], ["As", "4a", 0, 0.3324, 0.5966], ["S", "4a", 0, 0.2688, 0.2079], ["S", "4a", 0, 0.4721, 0.8176], ["S", "8b", 0.1556, 0.2451, 0.7356], ["S", "8b", 0.169, 0.0266, 0.2393]], "relaxed_in": "r²SCAN+rVV10", "starting_structure": "a calculated one from the Alexandria database"}, "values": {"electron_frohlich_coupling": null, "electron_polaron_binding_meV": null, "electron_polaron_mass_m_e": null, "hole_frohlich_coupling": 1.87, "hole_polaron_binding_meV": 52, "hole_polaron_mass_m_e": 2.2, "mean_longitudinal_polar_phonon_meV": 27}, "ground_state": {"method": "r²SCAN+rVV10", "program": "dft", "energy_above_hull_meV_per_atom": 89, "magnetic_order": "none"}, "notes_on_the_results": {"notes": ["ε∞ is 11.45 and ε₀ is 41.1, and 1/ε∞ − 1/ε₀, as a mean over directions, is 0.0630. The longitudinal polar modes that screen most lie between 15 and 40 meV.", "Electrons, at a point near k = (0.7, 0, 0.42): the conductivity mass is 0.69, and α uses ⟨√m⟩² = 0.74. Summed over the polar modes, α is 1.25, and with a mean phonon of 27 meV the length √(ħ/2mω) is 13.9 Å. The polaron is bound by 34.0 meV, and its mass is 0.88. By direction and band, the masses run from about 0.45 to 1.4 or more, so one mass stands for them only roughly. None of these numbers for the electrons counts as a value, since in r²SCAN+rVV10 another valley at a point near k = (0, 0, 0.42), or a flat stretch of the band, lies within 0.05 eV of their edge, and the model leaves that out.", "Holes, at a point near k = (0.5, 0.5, 0.17): the conductivity mass is 1.4, and α uses ⟨√m⟩² = 1.7. Summed over the polar modes, α is 1.87, and with a mean phonon of 27 meV the length √(ħ/2mω) is 9.2 Å. The polaron is bound by 52.0 meV, and its mass is 2.2. With the band's anisotropy, the coupling is taken to add to the polaron's mass as α = 2.28 would in a round band. By direction and band, the masses run from about 0.71 to 4.3 or more, so one mass stands for them only roughly.", "The lowest vibration at Γ, at 11 cm⁻¹, is too near zero to tell whether the crystal would distort.", "The stiffness against its softest strain is too small, or too uncertain, to tell whether the structure is mechanically stable."]}, "run_times": {"this_property": ["r²SCAN+rVV10 finite-difference Γ-point phonons with their ground state (20 atoms, 36 k-points): 6.8 min on 16 vCPUs (Intel Xeon).", "r²SCAN DFPT permittivity and Born charges with their ground state (20 atoms, 36 k-points, further k-points of its own for the field's response): 1.9 min on 16 vCPUs (Intel Xeon).", "r²SCAN+rVV10 single point with band energies, 3 runs (20 atoms, 24 k-points): from 17 s (bands at 25 k-points) to 80 s (bands at 197 k-points) on 16 vCPUs (Intel Xeon), summing to 2.3 min.", "r²SCAN+rVV10 single point with band energies, 3 runs (20 atoms, 24 k-points): from 18 s (bands at 1 k-point) to 22 s (bands at 4 k-points) on 4 vCPUs (Intel Xeon), summing to 61 s.", "Together these used 3.0 vCPU-hours."]}}